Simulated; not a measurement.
{"formula": "Bi5O7I", "space_group": "C2/m", "property": "orbital make-up of the electronic states", "method": {"name": "r²SCAN+rVV10, with Löwdin's projections of the states", "program": "our DFT code", "known_error": "In our tests on 61 crystals, our DFT code and VASP agreed within 0.05 eV on a centre and 1 point on a share nine times in ten, but another choice of orbitals often changes a share by 10 to 60% of itself, and typically moves a centre by 0.1 eV, or by 0.3 for an early metal's d and 0.7 for a metal's p."}, "notes": ["Our DFT code projects the states on free atoms' orbitals, made orthogonal by Löwdin's method, and our own script averages over energy, so counts and shares are approximate.", "A shell's centre is the mean energy of the middle 80% of its filled states, over all its element's atoms, and its marks are the means around their 10% and 90% points. Its count includes its share of the bonds, so a formally empty shell has one too.", "What a shell has below the lowest energy that is counted, as in the 2s bands of N, O and F, is left out, so its count can be short.", "Energies are from the valence-band top, and states are counted down to −12 eV, or −17 for Bi 6s. A shell may have gaps between its marks, so its centre is a mean and needn't be a level. Weight in a distant band can pull a mark far out, and the centre too.", "The shares of the highest filled and the lowest empty state are means over any states that are degenerate with them. Those within 0.3 eV can differ, since a flatter band nearby can outweigh that state.", "The rest of the states lies in shells that aren't named, such as most elements' outer s, or in no orbital, as between the atoms.", "These states are calculated without spin–orbit coupling, which would split Bi 6p and I 5p.", "The remaining notes are on the crystal's structure and ground state.", "Without spin–orbit coupling, a wide gap in r²SCAN+rVV10 of an oxide of Bi is typically within about 10% of the measured edge of absorption.", "With spin–orbit coupling a gap in r²SCAN+rVV10 is usually too narrow, so it needn't be nearer the real one than the gap without."], "caution": "The crystal's structure or ground state is in some doubt; see the notes after the results.", "structure": {"cell": {"a": 18.27, "b": 4.237, "c": 13.215, "beta": 107.83}, "sites": [["Bi", "4i", 0.0271, 0, 0.3598], ["Bi", "4i", 0.0986, 0, 0.1237], ["Bi", "4i", 0.2433, 0, 0.8707], ["Bi", "4i", 0.2952, 0, 0.6334], ["Bi", "4i", 0.3793, 0, 0.4125], ["O", "4i", 0.0914, 0, 0.5222], ["O", "4i", 0.1217, 0, 0.2939], ["O", "4i", 0.1991, 0, 0.7067], ["O", "4i", 0.2135, 0, 0.1205], ["O", "4i", 0.2714, 0, 0.4373], ["O", "4i", 0.3549, 0, 0.8349], ["O", "4i", 0.4352, 0, 0.5907], ["I", "4i", 0.4243, 0, 0.1233]], "relaxed_in": "r²SCAN+rVV10", "starting_structure": "a calculated one from the Materials Project"}, "values": {"filled_shells": {"Bi 6s": {"electrons_per_atom": 1.7, "centre_eV": -8.17, "lower_mark_eV": -10.0, "upper_mark_eV": -1.0}, "Bi 6p": {"electrons_per_atom": 1.5, "centre_eV": -3.27, "lower_mark_eV": -5.1, "upper_mark_eV": -1.1}, "O 2p": {"electrons_per_atom": 5.0, "centre_eV": -2.37, "lower_mark_eV": -5.7, "upper_mark_eV": -0.6}, "I 5p": {"electrons_per_atom": 5.5, "centre_eV": -0.94, "lower_mark_eV": -2.5, "upper_mark_eV": -0.2}}, "shares_within_0.3_eV_of_the_valence_band_top_percent": {"O 2p": 57, "I 5p": 24, "Bi 6s": 12, "Bi 6p": 5, "the rest": 2}, "shares_within_0.3_eV_of_the_conduction_band_bottom_percent": {"Bi 6p": 70, "O 2p": 10, "Bi 6s": 2, "I 5p": 1, "the rest": 17}, "shares_of_the_highest_filled_state_percent": {"O 2p": 74, "Bi 6s": 12, "I 5p": 7, "Bi 6p": 5, "the rest": 2}, "shares_of_the_lowest_empty_state_percent": {"Bi 6p": 72, "O 2p": 8, "Bi 6s": 2, "I 5p": 1, "the rest": 18}}, "ground_state": {"method": "r²SCAN+rVV10", "program": "our DFT code", "energy_above_hull_meV_per_atom": 12, "magnetic_order": "none"}, "notes_on_the_results": {"notes": ["The remaining notes are on the crystal's structure and ground state.", "The crystal lies 12 meV per atom above another structure of this formula, a measured one (COD 8104133) in space group Ibca.", "The ground state's band edges weren't searched for again with spin–orbit coupling, so its gap with that may be too wide."]}, "run_times": {"this_property": ["Our DFT code, r²SCAN+rVV10 single point with density of states (26 atoms, 108 k-points, 980-point k-mesh for the density of states): 2.5 min on 16 vCPUs (AMD EPYC)."]}}